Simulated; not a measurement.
{"formula": "YMg", "space_group": "Pm-3m", "property": "the elastic constants, and the bulk, shear and Young's moduli", "method": {"name": "small strains, starting from the crystal as relaxed in vdW-DF2", "program": "VASP 6.6.1", "run_in": "vdW-DF2", "as_run": ["VASP strained the relaxed crystal, in vdW-DF2."], "in_general": "The cell is strained slightly along each independent direction, its atoms are relaxed, and the elastic constants are read from the stresses, in the ground state's own method and magnetic order. The moduli are Hill's means for a dense polycrystal at 0 K. They say how a perfect crystal gives at first, and nothing of when it yields or breaks. Our DFT code, VASP or ABINIT gives the forces and stresses, and our own scripts fit the constants to them. Outside our DFT code they also relax the atoms, and they correct VASP's stress for its cutoff."}, "notes": ["VASP strained the relaxed crystal, in vdW-DF2."], "caution": "Some of these results are doubtful; see the notes after them.", "values": {"bulk_modulus_in_GPa": 40, "shear_modulus_in_GPa": 19, "Young's_modulus_in_GPa": 50}, "structure": {"cell": {"a": 3.822}, "sites": [["Y", "1a", 0, 0, 0], ["Mg", "1b", 0.5, 0.5, 0.5]], "relaxed_in": "vdW-DF2", "starting_structure": "a measured one from the Crystallography Open Database"}, "notes_on_the_results": {"notes": ["Elastic constants in GPa (atoms relaxed under strains of about 2%): C₁₁ = 50.4, C₁₂ = 35.3, C₄₄ = 35.5.", "A polycrystal, by Hill's mean: bulk modulus 40.3 GPa, shear modulus 19.3 GPa, Young's modulus 49.9 GPa, Poisson's ratio 0.29. The crystal is so anisotropic that the mean is only a rough guide, since Reuss's and Voigt's bounds put the shear modulus between 14.2 and 24.3 GPa."]}, "run_times": {"this_calculation": ["The learned potential PET-OMat, finite-difference Hessian to precondition DFT's relaxation, 2 runs (2 atoms): 1 s each on 4 vCPUs (AMD EPYC).", "VASP, vdW-DF2 relaxation in a fixed cell for the elastic constants, 2 runs (2 atoms, 21×21×21 k-mesh, 1 step): 2.2 to 2.6 min each on 16 vCPUs.", "Together these used 77 vCPU-minutes."]}}